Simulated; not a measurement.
{"formula": "GaSn2Sb", "space_group": "I-42d", "property": "plasma frequency and Fermi velocity", "method": {"name": "r²SCAN+rVV10", "program": "The DFT code and BoltzTraP2 26.3.1", "known_error": "In our tests on 28 metals, its plasma frequencies missed the measured ones by 13% in the median and were mostly too high, most of all in the magnets Fe and FeSn, at 1.7 and 2.6 times the measured."}, "caution": "Some of these results are doubtful; see the notes after them.", "structure": {"cell": {"a": 6.331, "c": 12.716}, "sites": [["Ga", "4a", 0, 0, 0], ["Sn", "8d", 0.2192, 0.25, 0.125], ["Sb", "4b", 0, 0, 0.5]], "relaxed_in": "r²SCAN+rVV10", "starting_structure": "a calculated one from the Alexandria database"}, "values": {"plasma_frequency_eV": null, "rms_fermi_velocity_1e5_m_per_s": null, "resistivity_times_mean_free_path_1e-16_ohm_m2": null}, "ground_state": {"method": "r²SCAN+rVV10", "program": "dft", "energy_above_hull_meV_per_atom": 82, "magnetic_order": "none"}, "notes_on_the_results": {"notes": ["BoltzTraP2 interpolated the bands from 3848 irreducible k-points. The sums over the Fermi surface are at 300 K, without spin–orbit coupling. The plasma frequency is Drude's, unscreened. All electrons are taken to have one mean free path λ, which isn't calculated. Correlations that make electrons heavier are left out. The figures below failed a check, so they are only a guide, and aren't given as values.", "The plasma frequency is 0.18 eV in all directions. The root-mean-square velocity is 3.66 × 10⁵ m/s. On their own k-mesh, these sums have 0.003 states per eV and atom at the Fermi level.", "The resistivity times λ is 6600 × 10⁻¹⁶ Ω m² in the ab plane and 6700 along c, with a harmonic mean of 6600. A product of over 999 isn't given as a value, since it is only rough, and the k-mesh's noise can make it far too low.", "With under 0.02 states per eV and atom at the Fermi level the sums are unsure, since the k-meshes may miss or misjudge such small pockets of carriers. The valence and conduction bands overlap by next to nothing, if at all, so the number of carriers depends strongly on the temperature.", "A plasma frequency under 0.2 eV may be mostly the k-mesh's noise.", "The remaining notes are on the crystal's structure and ground state.", "The ground state's bands, in r²SCAN+rVV10, touch or overlap only slightly, and that functional can close a real gap."]}, "run_times": {"this_property": ["r²SCAN+rVV10 single point with band energies (8 atoms, 200 k-points, bands at 38 k-points): 24 s on 4 vCPUs (AMD EPYC).", "r²SCAN+rVV10 single point with band energies, 11 runs (8 atoms, 200 k-points): from 17 s (bands at 89 k-points) to 1.9 min (bands at 1,924 k-points) on 16 vCPUs (AMD EPYC), summing to 8.1 min.", "BoltzTraP2, band interpolation and Boltzmann transport, 5 runs (8 atoms, 5 bands): from 3 s (38 irreducible k-points) to 11 s (1,352 irreducible k-points) on 4 vCPUs (Intel Xeon), summing to 26 s.", "BoltzTraP2, band interpolation and Boltzmann transport (8 atoms, 5 bands, 3,848 irreducible k-points): 66 s on 32 vCPUs (Intel Xeon).", "Together these used 2.8 vCPU-hours."]}}